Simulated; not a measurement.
{"formula": "Ba4PSe2Cl", "space_group": "P2/m", "property": "refractive index and optical absorption", "method": {"name": "r²SCAN+rVV10 by independent particles, moved to HSE06's gap, without excitons, local fields, phonons or spin–orbit coupling", "program": "dft", "known_error": "In our tests on 54 crystals with direct gaps over 1.2 eV, it missed the refractive index measured below the gap by 3% on average, while Abbe numbers were about a quarter too high, and absorption near the edge was often only half the measured."}, "notes": ["The onsets share the error of HSE06's gap. In our tests on 150 semiconductors to which it gave 1 to 4 eV, HSE06 missed the measured gap by 0.3 eV on average, and was up to about 1 eV too narrow in ionic ones."], "caution": "The crystal's structure or ground state is in some doubt; see the notes after the results.", "values": {"refractive_index_at_long_wavelengths": 2.33, "electronic_permittivity": 5.45, "refractive_index_at_589_nm": 2.49, "refractive_index_at_589_nm_by_polarisation": {"at 54° from c": 2.4, "along b": 2.42, "at 35° from a": 2.64}, "birefringence_at_long_wavelengths": 0.064, "birefringence_at_589_nm": 0.237, "abbe_number": null, "onset_of_direct_absorption_at_1_per_μm_eV": 1.41, "onset_above_band_gap_eV": 0.16, "onset_of_direct_absorption_at_10_per_μm_eV": 2.53, "direct_absorption_at_589_nm_per_μm": 7.4, "efficiency_of_an_ideal_solar_cell_0.5_μm_thick_by_direct_absorption_percent": 28.9}, "structure": {"cell": {"a": 8.018, "b": 4.658, "c": 7.996, "beta": 109}, "sites": [["Ba", "2m", 0.2517, 0, 0.7644], ["Ba", "2n", 0.2425, 0.5, 0.2392], ["P", "1a", 0, 0, 0], ["Se", "1e", 0.5, 0.5, 0], ["Se", "1g", 0.5, 0, 0.5], ["Cl", "1f", 0, 0.5, 0.5]], "relaxed_in": "r²SCAN+rVV10", "starting_structure": "a calculated one from the Alexandria database"}, "ground_state": {"method": "r²SCAN+rVV10", "program": "dft", "energy_above_hull_meV_per_atom": 25, "magnetic_order": "none"}, "notes_on_the_results": {"notes": ["Every transition is moved up by 0.46 eV, which makes the least direct gap 1.25 eV, as in HSE06. That is also its band gap.", "The transition across r²SCAN+rVV10's least direct gap, at Γ, is weak: its Kane energy 2|p|²/m is 0.26 eV, as a mean over polarisations. The first transition at that point whose mean Kane energy is 1 eV or more lies 1.98 eV higher.", "Some polarisation reaches 1 per μm at 1.28 eV, and at 1.64 eV all of them do, a spread of 0.37 eV. The first polarisation lies along b and the last at 20° from c, 90° apart.", "Up to 8 eV, the mean ε₂, smoothed by 0.1 eV, has a peak of 6.2 at 6.7 eV.", "Light of 589 nm lies above the direct gap, so the index there is the real part of a complex one, which we haven't tested and which can change fast with the wavelength. The mean index doesn't rise from 656 nm to 486, where it is 2.55 and 2.49, so it has no Abbe number.", "Sunlight (AM1.5G) offers 37.5 mA/cm² above the band gap of 1.25 eV, of which a film 500 nm thick on a mirror, with no reflection at its front, absorbs 32.9. With only the radiative loss of a perfect absorber with that gap, a film's efficiency would be 28.9%.", "The remaining notes are on the crystal's structure and ground state.", "At its size, the gap in r²SCAN+rVV10 is typically 20 to 40% too narrow, by our tests, and can be under half the real one."]}, "run_times": {"this_property": ["HSE06 single point with band energies (8 atoms, 54 k-points, bands at 6 k-points): 27 s on 16 vCPUs (Intel Xeon).", "r²SCAN+rVV10 single point with independent-particle optics (8 atoms, 120 k-points, 60-point k-mesh for the optics, 111 bands, k·p interpolation between the k-points): 90 s on 4 vCPUs (Intel Xeon).", "r²SCAN+rVV10 single point with independent-particle optics (8 atoms, 120 k-points, 1 k-point for the optics, 34 empty bands): 54 s on 4 vCPUs (Intel Xeon).", "Together these used 17 vCPU-minutes."]}}